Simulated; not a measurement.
{"material": "amorphous Ga₂₀S₄₄Se₃₆", "nominal_atomic_percent": {"Ga": 20.0, "S": 44.0, "Se": 36.0}, "how_its_cells_were_made": "A learned potential (a NEP) cooled 6 melts of about 100 atoms (starting temperature 1200 K) at 0.7 K/ps, under 0.3 GPa, and another, PET-MAD, annealed them. VASP, in r²SCAN+rVV10 without spin, then relaxed each glass's atoms and volume at 0 K. The melts were cooled under a load, which was chosen to bring six trial glasses near their measured densities. So fast a quench leaves more disorder than a real glass has, and the composition may really crystallise or unmix.", "cell": "Number 4 of 6. One cell's values scatter about the glass's.", "atoms_in_the_cell": {"Ga": 20, "S": 44, "Se": 36}, "structure": {"method": "A learned potential's quench, last relaxed in r²SCAN+rVV10 by our DFT code.", "cubic_cell_side_angstrom": 13.884, "positions_angstrom": {"Ga": [[11.42, 5.4, 3.82], [11.68, 8.64, 5.91], [5.2, 11.45, 12.17], [7.29, 6.47, 11.84], [5.26, 3.9, 6.03], [4.53, 4.15, 3.07], [9.69, 5.77, 0.55], [5.86, 1.12, 7.76], [9.89, 3.81, 11.66], [6.21, 10.08, 2.51], [0.74, 7.51, 3.82], [9.31, 11.59, 3.61], [7.63, 3.78, 9.41], [6.89, 12.8, 5.84], [8.25, 4.42, 3.54], [6.93, 11.71, 9.42], [6.24, 6.79, 1.48], [9.12, 7.95, 3.49], [8.81, 0.6, 8.46], [6.31, 6.81, 8.72]], "S": [[4.61, 13.58, 11.36], [0.1, 5.01, 1.54], [6.77, 11.99, 13.73], [7.06, 1.59, 9.68], [9.9, 4.36, 5.05], [10.08, 10.97, 12.82], [6.33, 9.32, 6.57], [8.12, 7.28, 9.91], [8.59, 11.41, 5.7], [4.01, 4.22, 9.96], [7.99, 7.28, 13.85], [3.75, 3.69, 11.86], [12.97, 0.5, 5.58], [10.29, 1.69, 12.32], [4.38, 6.43, 10.15], [1.65, 5.8, 2.58], [10.79, 6.99, 2.24], [2.47, 8.97, 11.66], [1.96, 8.36, 5.53], [0.85, 1.6, 5.77], [5.0, 6.81, 12.02], [7.75, 0.99, 6.41], [4.13, 2.27, 7.09], [11.65, 12.24, 12.34], [5.01, 5.0, 1.06], [3.17, 2.3, 2.64], [9.07, 13.55, 2.43], [3.95, 5.31, 4.93], [7.28, 6.59, 3.53], [9.55, 8.21, 5.64], [4.99, 12.84, 4.62], [13.11, 11.25, 13.34], [1.32, 9.55, 1.27], [4.97, 8.68, 1.35], [6.84, 4.89, 7.57], [4.97, 8.28, 7.7], [9.97, 3.9, 9.26], [12.76, 3.88, 2.73], [1.89, 4.39, 12.48], [6.06, 10.11, 10.61], [12.25, 9.03, 8.08], [7.52, 4.18, 11.69], [8.48, 9.87, 2.27], [13.6, 8.78, 2.22]], "Se": [[11.72, 11.32, 3.16], [0.31, 3.7, 5.97], [12.07, 7.11, 9.11], [8.85, 3.73, 1.34], [9.15, 12.33, 9.39], [0.37, 2.99, 11.73], [3.04, 10.71, 12.95], [13.67, 0.48, 9.63], [2.56, 10.67, 8.87], [2.61, 12.84, 10.79], [1.55, 11.58, 2.34], [0.37, 6.08, 9.05], [12.93, 6.62, 5.32], [2.05, 0.61, 9.16], [5.31, 8.94, 4.61], [12.72, 10.75, 5.15], [6.08, 1.82, 0.61], [5.7, 12.49, 2.55], [10.77, 9.31, 11.56], [6.46, 2.92, 4.13], [1.15, 11.81, 7.38], [3.65, 1.85, 0.57], [13.7, 1.41, 13.4], [0.83, 9.67, 10.38], [3.25, 12.77, 1.48], [13.82, 3.93, 8.39], [3.2, 10.06, 4.94], [5.36, 12.61, 7.86], [12.96, 9.11, 12.52], [12.35, 0.61, 3.45], [11.1, 5.61, 12.54], [10.76, 1.98, 8.46], [11.56, 2.16, 0.19], [13.12, 12.18, 8.64], [6.96, 0.24, 13.05], [10.03, 1.04, 3.81]]}}, "density": {"method": "The volume that VASP's r²SCAN+rVV10 gave after the learned potential's quench.", "known_error": "It was about 4% under the measured density in 32 chalcogenide glasses and films.", "g_per_cm3": 3.5}, "thermal_conductivity": {"method": "Calculated by the harmonic theory of Allen and Feldman, in r²SCAN+rVV10 without spin, by our plane-wave PAW DFT code. That relaxed the cell's atoms again at its volume, to 0.003 eV/Å, and found its force constants by perturbation theory, at 420 eV and Γ. They were interpolated to 4×4×4 wavevectors. The long-ranged forces of the Born charges are left out in this cell, where the filled and empty levels at that k-point, which may be a defect's, lie within 0.5 eV, and the levels there are smeared by 0.05 eV. A mode's diffusivity sums its couplings to the others by the heat flux, and we gave that sum's delta function a Gaussian's standard deviation of 0.49 meV, which is four spacings of the lower half of the modes. The modes have Bose–Einstein statistics, and the structure is frozen at every temperature. Anharmonicity, the long free paths of sound waves, any electrons' heat and a film's interfaces are left out.", "known_error": "It usually reads low, and it failed its check on changes. For about 35 chalcogenide glasses and films at room temperature, it gave a median of about 0.75 of the measured value, and 0.6 to 1.15 for eight in ten. Most bulk selenides read about 0.7, as did Ge₂Sb₂Te₅, the best-measured film, while one laboratory's films and two Te-rich glasses mostly read high. It followed the changes among bulk Ge–Ga–Se glasses, but among like tellurides it did worse than assuming none. Other temperatures are unchecked, and many such glasses soften or crystallise below 600 K.", "at_300_k_w_per_m_k": 0.159, "along_x_y_and_z_at_300_k_w_per_m_k": [0.15, 0.163, 0.165], "by_temperature_w_per_m_k": {"100 K": 0.142, "150 K": 0.151, "200 K": 0.156, "250 K": 0.158, "300 K": 0.159, "400 K": 0.161, "500 K": 0.161, "600 K": 0.162}}, "run_times": ["r²SCAN+rVV10 relaxation, perturbation theory and Allen–Feldman sums in our DFT code (100 atoms): 2,581 s on 16 vCPUs (AMD EPYC)."]}